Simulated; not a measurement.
{"formula": "YbVO4", "space_group": "I4_1/amd", "property": "a calculation that gave no result", "of": "the electronic and static permittivities, Born charges and optical vibrations at Γ", "method": {"name": "the dielectric response, starting from the crystal as relaxed in HSE06", "program": "our DFT code", "in_general": "Perturbation theory gives the electronic permittivity and, except in most magnets, the Born charges. Where it can't take the ground state's functional, another stands in. Harmonic vibrations give the ions' part. Against measurements, r²SCAN's electronic permittivity was typically 5% off (HSE06's 2%), at worst 31% high or 66% low, and the top frequency 3%. Across 120 crystals, r²SCAN's static permittivity was typically 4% off below 20, and 21% above. Our DFT code gives the electrons' response and force constants. A repeat uses VASP. Our own scripts take slopes where runs give only forces or Berry phases, impose symmetry and sum rules, find the modes, and apply Gonze and Lee's formulas."}, "notes": ["Its times may leave out other runs that it had begun."], "structure": {"origin_choice": 2, "cell": {"a": 7.053, "c": 6.224}, "sites": [["Yb", "4a", 0, 0.75, 0.125], ["V", "4b", 0, 0.25, 0.375], ["O", "16h", 0, 0.0651, 0.2013]], "relaxed_in": "HSE06", "starting_structure": "a calculated one from the Materials Project"}, "notes_on_the_results": {"notes": ["The hybrid's run starts from a semilocal one with whole bands filled, and that did not reach self-consistency, as can happen where it has no gap."]}, "run_times": {"this_calculation": ["Our DFT code, HSE06 DFPT Γ-point phonons with their ground state, stopped by an error (24 atoms, 16 k-points, spin-polarised): 18 min on 32 vCPUs (AMD EPYC).", "Our DFT code, HSE06 single point (24 atoms, 30 k-points, spin-polarised): 15 min on 16 vCPUs (AMD EPYC).", "Our DFT code, HSE06 DFPT permittivity and Born charges with their ground state, stopped by an error (24 atoms, 30 k-points, spin-polarised): 32 min on 32 vCPUs (Intel Xeon).", "Our DFT code, HSE06 DFPT permittivity and Born charges with their ground state, with its SCF unconverged (24 atoms, 30 k-points, spin-polarised): 2.0 min on 32 vCPUs (AMD EPYC).", "Together these used 32 vCPU-hours."]}}